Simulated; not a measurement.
{"formula": "PdSe2O5", "space_group": "C2/c", "property": "point defect", "of": {"defect": "interstitial Li"}, "method": {"name": "r²SCAN+rVV10 supercell at one k-point, searched from several starting structures in PBEsol, corrected for its size, and set against HSE06's band edges", "program": "VASP 6.6.1, with our DFT code for the band edges and the permittivity, and pydefect 0.10.1 for the correction", "known_error": "This sort of defect wasn't checked systematically, but donors' levels deeper than 0.1 eV were 0.4 eV from measured ones on average, and anion vacancies' 0.6 eV; formation energies were 0.5 eV off for Schottky and Frenkel pairs, nearly all in halides, and a like calculation of neutral oxygen vacancies was 0.8 eV off."}, "notes": ["Charges from +1 to −1 were calculated, in a supercell of 80 atoms whose images lie 10.4 Å apart. There, at one mean-value k-point, away from Γ, VASP relaxed seven defect structures with PBEsol, and then, with r²SCAN+rVV10, the best at each charge that the defect held. A relaxation stops, often at its first step in the second functional, once it is predicted to gain under 4 meV more in the first or 8 meV in the second, and that gain is counted. One that runs out of steps may have up to 50 meV left. The size correction (after Kumagai and Oba) uses a static permittivity of 5.7 to 8.3 by axis.", "Only its likeliest places were calculated, so a lower one may have been missed. Only the nearest neighbours are listed, so longer bonds may be left out. In such a compound of Pd, HSE06's gap may be too wide as well as too narrow, and the levels' depths err with it. The edges' error also passes into the formation energies of charged states, and of those with a shallow or localised carrier.", "The remaining notes are on the crystal's structure and ground state.", "In our tests on compounds of Rh, Ir, Pd, Pt or Au with oxygen or a halogen, the gap in r²SCAN+rVV10 was typically 30 to 50% narrower than HSE06's, which may itself be too wide."], "caution": "Some of these results are doubtful; see the notes after them.", "structure": {"cell": {"a": 12.172, "b": 5.598, "c": 7.065, "beta": 107.59}, "sites": [["Pd", "4a", 0, 0, 0], ["Se", "8f", 0.1397, 0.4115, 0.3208], ["O", "4e", 0, 0.5509, 0.25], ["O", "8f", 0.1296, 0.2299, 0.1266], ["O", "8f", 0.1292, 0.2314, 0.5076]], "relaxed_in": "r²SCAN+rVV10", "starting_structure": "a measured one from the Crystallography Open Database"}, "values": {"host_band_gap_eV": 2.85, "stable_charges": [1, 0], "further_charges_may_be_stable": true, "transition_levels": [{"charges": "+1/0", "above_valence_band_eV": 1.94, "below_conduction_band_eV": 0.92, "kind": "electron localised at the defect"}], "formation_energy_with_fermi_level_at_valence_band_top_eV": {"+1": 0.11, "0": 2.04}, "formation_energy_with_fermi_level_in_mid_gap_eV": 1.53, "growth_for_these_energies": {"chemical_potentials_from_elements_at_0_K_eV": {"Li": -3.59}, "in_equilibrium_with": ["solid SeO₂ from the Materials Project", "solid PdSe from the Materials Project", "solid Li₂Se₂O₅ (structure by analogy)"]}, "unpaired_electrons": {"+1": 0, "0": 1}, "capture_of_a_carrier": {"charge_before": 0, "captures": "hole", "zero_phonon_line_eV": 1.94, "relaxation_energy_eV": 0.62, "mean_phonon_energy_meV": 60, "huang_rhys_factor": 10.4, "classical_barrier_to_nonradiative_capture_eV": 0.69, "emission_peak_if_radiative_eV": 1.31, "emission_width_at_300_K_eV": 0.5}}, "ground_state": {"method": "r²SCAN+rVV10", "program": "our DFT code", "energy_above_hull_meV_per_atom": 0, "magnetic_order": "none"}, "notes_on_the_results": {"notes": ["Aligned by the mean electrostatic potential, HSE06's valence-band top lies 0.97 eV below r²SCAN+rVV10's, and its conduction-band bottom 0.70 eV above r²SCAN+rVV10's, whose gap is 1.19 eV with the supercell's settings. Unless it is said below, a deep level stays put while those edges move, so its depth changes by that edge's shift.", "At the level (+1/0) the electron is localised on a single Pd (one with 4 O neighbours). Its energy is taken from the orbital that it fills, in the distorted cell with that orbital empty, since r²SCAN would spread it out, and moves with the conduction-band bottom from r²SCAN to HSE06. It isn't known whether the defect can turn negative, since no starting structure put a second electron into the first one's distortion.", "At a charge of +1, it has 5 O at 2.12 to 2.45 Å. At a charge of 0 the defect has the localised electron. 59% of its orbital is on one Pd, with 18% in all on three O nearby. The Pd's 4 bonds to O, of 2.03 Å, lengthen by between 0.13 and 0.15 Å.", "By these energies the crystal can't form from O₂ at 1000 K and 1 bar (−1.10 eV for O), so the growth that needs the least of that gas is taken, whether or not it is the best. From its element at 0 K, whatever else that would form, it costs 3.59 eV less.", "At a charge of 0 the defect can capture a hole from the valence-band top, which frees 1.94 eV. The atoms then move, by 2.3 amu^½ Å in mass-weighted distance, and give 0.62 eV to phonons, so the emission peaks at 1.31 eV. Of that relaxation, 0.14 eV is the correction for the cell's size, mostly for the ions' polarisation beyond it. The motion and its forces are only those within the cell. By the forces that set off that motion, the phonons' mean energy is 60 meV, and so the Huang–Rhys factor is 10. That makes the band 0.46 eV wide at half its height in the cold, and 0.50 eV at 300 K. The two states' parabolas cross 0.69 eV up, which is the classical barrier to capture without light. Any error in HSE06's gap passes into these energies. Stiff modes rule the phonons' mean energy, so the Huang–Rhys factor is a lower bound. In our tests in GaN, this method's emission peaks were 0.15 to 0.9 eV too low.", "By this method an electron also traps itself in the perfect crystal, by perhaps 0.21 eV, so no more than the rest of its depth binds it to the defect."]}, "run_times": {"this_property": ["Our DFT code, r²SCAN single point, 2 runs (16 atoms): 14 s (48 k-points) and 14 s (200 k-points) on 4 vCPUs.", "Our DFT code, r²SCAN single point with band energies (16 atoms, 48 k-points, bands at 88 k-points): 10 s on 16 vCPUs (AMD EPYC).", "Our DFT code, r²SCAN single point with band energies, 2 runs (16 atoms): 13 s (48 k-points, bands at 26 k-points) and 14 s (108 k-points, bands at 4 k-points) on 4 vCPUs.", "Our DFT code, HSE06 single point with band energies (16 atoms, 75 k-points, bands at 2 k-points): 1.8 min on 16 vCPUs (AMD EPYC).", "Our DFT code, r²SCAN DFPT Γ-point phonons, permittivity and Born charges with their ground state (16 atoms, 120 k-points, further k-points of its own for the field's response): 1.9 min on 16 vCPUs (AMD EPYC).", "pydefect, finite-size charge corrections, 15 runs: 2 to 4 s each on 4 vCPUs (AMD EPYC), summing to 45 s.", "Its runs, timed or not, include those on the perfect crystal, and any on an element, but not those behind its hull of competing phases."]}}